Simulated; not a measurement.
{"formula": "Na2BiPuS4", "space_group": "P2/m", "property": "effective masses", "method": {"name": "r²SCAN without spin–orbit coupling or phonons, as the bare bands' conductivity masses, averaged over each edge's carriers at 300 K", "program": "The DFT code and BoltzTraP2 26.3.1"}, "notes": ["A carrier's mass is the harmonic mean over directions.", "The distance to the next band is the least at one k-point, among the states within 0.1 eV of the edge.", "The moments are held in their order, which a real crystal may have lost at 300 K. Another order, even of nearly the same energy, can halve or double a heavy mass.", "Values are capped at 50 mₑ. A heavier mass is only rough, and the interpolation's noise can make it far too light.", "In reality an actinide's 5f bands are much changed by spin–orbit coupling and by correlation, which are left out, so the figures for any edge that is made of them are only a rough guide.", "The remaining notes are on the crystal's structure and ground state.", "A partly filled 5f shell has several states in r²SCAN, and a calculation can end in one that is up to 0.1 eV per atom above the lowest, with another gap and another ranking of the magnetic orders.", "r²SCAN puts the filled 5f levels of plutonium too high and the empty ones too low, so the real gap may be much wider than r²SCAN's.", "The ground state's two gaps alone don't show whether spin–orbit coupling has inverted the bands.", "With spin–orbit coupling a gap in r²SCAN is usually too narrow, unless the bands are inverted, so it needn't be nearer the real one than the gap without.", "r²SCAN can choose the wrong magnetic order, or give one to a crystal that really has none."], "caution": "Some of these results are doubtful; see the notes after them.", "structure": {"cell": {"a": 7.048, "b": 4.085, "c": 7.054, "beta": 109.54}, "sites": [["Na", "1a", 0, 0, 0], ["Na", "1e", 0.5, 0.5, 0], ["Bi", "1f", 0, 0.5, 0.5], ["Pu", "1g", 0.5, 0, 0.5], ["S", "2m", 0.2482, 0, 0.7361], ["S", "2n", 0.2579, 0.5, 0.2666]], "relaxed_in": "r²SCAN", "starting_structure": "a calculated one from the Alexandria database"}, "values": {"electron_mass_mₑ": 25, "electron_masses_by_direction_mₑ": {"at 11° from [101]": 15, "along b": 28, "at 11° from [10−1]": 46}, "electron_density_of_states_mass_mₑ": 14, "effective_density_of_conduction_states_at_300_K_per_cm3": 1.4e+21, "distance_to_the_next_conduction_band_of_its_spin_eV": 0.01, "hole_mass_mₑ": "over 50", "hole_masses_by_direction_mₑ": {"along a": "over 50", "along b": "over 50", "normal to the ab plane": "over 50"}, "hole_density_of_states_mass_mₑ": 30, "effective_density_of_valence_states_at_300_K_per_cm3": 4.1e+21, "distance_to_the_next_valence_band_of_its_spin_eV": 0.0}, "ground_state": {"method": "r²SCAN", "program": "dft", "energy_above_hull_meV_per_atom": 0, "magnetic_order": "antiferromagnetic"}, "notes_on_the_results": {"notes": ["Spin–orbit coupling, which is left out, takes much of r²SCAN's gap, so the real masses may be far from these, and even several times lighter.", "Holes: 53 mₑ along a, 130 along b and 430 normal to the ab plane, with a harmonic mean of 100. Their density-of-states mass, with all bands and valleys, is 30.0 mₑ. At the edge's own wavevector, the next band of its spin lies 0.07 eV lower. Among the states within 0.1 eV of the edge, that vertical distance falls to zero.", "The gap of these bands, 1.07 eV, is well under HSE06's, 2.29, so their edges may be other states than the real ones, or have other shapes.", "The magnetic cell is twice as large as the crystal's primitive cell. That folds the bands, so the next band can be the same one, brought from another wavevector.", "The remaining notes are on the crystal's structure and ground state.", "The ground state's moments on plutonium are the spins alone, without the orbital moments that spin–orbit coupling brings. The real moments on plutonium, and their order, may be quite different, or they may vanish."], "on_the_method": {"known_error": "We have no test on magnets or on bands as narrow as its electrons' and holes', whose masses depend strongly on the functional, and whose real carriers often hop as small polarons."}}, "run_times": {"this_property": ["r²SCAN single point with band energies, 6 runs (16 atoms, 120 k-points, spin-polarised): from 39 s (bands at 1 k-point) to 3.4 min (bands at 320 k-points) on 16 vCPUs, summing to 9.2 min.", "BoltzTraP2, band interpolation and Boltzmann transport (16 atoms, 12 bands, 218 irreducible k-points): 4 s on 4 vCPUs (AMD EPYC).", "Together these used 2.4 vCPU-hours."]}}